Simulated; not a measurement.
{"formula": "Ba2Cu2RhF12", "space_group": "P-1", "property": "relaxed structure and formation energy", "method": {"name": "r²SCAN", "program": "dft", "known_error": "On oxides and halides in our tests, it missed measured formation enthalpies by 0.07 eV per atom and volumes by 1% on average. Its competing phases and elements may have used any of our builds. Put on one zero, their energies agreed within 0.13 meV per atom in nine of ten, but about one magnetic run in fifty ended in another state."}, "notes": ["A learned potential took the relaxation's first steps, and DFT finished it. No distortion of lower symmetry was looked for, except any that an order of spins or orbitals brings, so the crystal may be unstable against one.", "The hull is built from a list of measured and predicted phases of these elements, in the same method. Most of those were relaxed by a learned potential and then loosely by DFT, which in a few left the potential's cell as it was.", "In our tests the cohesive energies of 22 transition metals missed by 0.4 eV per atom on average, and a compound carries its elements' errors in proportion.", "A label such as F1 counts that element's sites, in the structure's order.", "The formation energy is relative to bcc Ba, fcc Cu, fcc Rh and F₂ molecules.", "Our list of phases has no other structure of this formula, so none was compared.", "Its gap is called direct or indirect in the zone of the magnetic cell, which is twice as large as the crystal's primitive cell and folds its bands.", "r²SCAN can choose the wrong magnetic order, or give one to a crystal that really has none."], "caution": "Some of these results are doubtful; see the notes after them.", "values": {"formation_energy_eV_per_atom": -2.708, "energy_above_hull_meV_per_atom": 0, "cohesive_energy_eV_per_atom": 4.35, "band_gap_eV": 0.05, "gap_is_direct": false, "least_direct_gap_eV": 0.06, "density_g_per_cm3": 5.34, "volume_Å3_per_atom": 13.4, "magnetic_order": "antiferromagnetic", "kind_of_order_is_decided_in_this_method": false, "net_moment_μB_per_formula_unit": 0.0, "dimensions_of_bonding": 3, "is_polar": false, "nearest_neighbours_Å": {"Cu–F": 1.85, "Rh–F": 1.93, "Ba–F": 2.69}, "neighbours": {"Ba": "12 F at 2.69 to 3.08 Å [BaF₁₂ anticuboctahedron]", "Cu": "6 F at 1.85 to 2.12 Å [CuF₆ octahedron, uneven bonds, angles 82 to 99°]", "Rh": "6 F (2 at 1.93, 2 at 1.94 and 2 at 1.97 Å) [RhF₆ octahedron, angles 87 to 93°]", "F1": "1 Rh at 1.94 Å and 2 Ba at 2.80 and 2.84 Å", "F2": "1 Rh at 1.97 Å, 1 Cu at 2.00 Å (Rh–F–Cu 127°) and 2 Ba at 3.07 and 3.08 Å", "F3": "2 Cu at 1.95 and 2.12 Å (96° apart) and 2 Ba at 2.78 and 2.80 Å", "F4": "1 Cu at 1.87 Å and 3 Ba (1 at 2.90, 1 at 2.93 and 1 at 3.00 Å)", "F5": "1 Rh at 1.93 Å, 1 Cu at 2.07 Å (Rh–F–Cu 127°) and 1 Ba at 2.78 Å", "F6": "1 Cu at 1.85 Å and 2 Ba at 2.69 and 2.73 Å"}, "shortest_distances_of_other_pairs_Å": {"Cu–Cu": 3.03, "Cu–Rh": 3.56, "Ba–Cu": 3.71, "Ba–Rh": 3.99}, "lowest_mixture_of_other_formulas": [{"formula": "Ba2Cu5F14", "space_group": "C2/c", "share_of_atoms": 0.309, "formation_energy_eV_per_atom": -2.527, "structure_is_from": "the Materials Project"}, {"formula": "Ba2Cu3F12", "space_group": "P-1", "share_of_atoms": 0.25, "formation_energy_eV_per_atom": -2.672, "structure_is_by_analogy": true}, {"formula": "BaRhF6", "space_group": "R-3", "share_of_atoms": 0.235, "formation_energy_eV_per_atom": -2.759, "structure_is_by_analogy": true}, {"formula": "BaRhF5", "space_group": "P2_12_12_1", "share_of_atoms": 0.206, "formation_energy_eV_per_atom": -2.91, "structure_is_by_analogy": true}], "energy_above_that_mixture_meV_per_atom": -11}, "structure": {"cell": {"a": 5.308, "b": 6.963, "c": 7.336, "alpha": 64.92, "beta": 70.32, "gamma": 73.11}, "sites": [["Ba", "2i", 0.2123, 0.2952, 0.274], ["Cu", "2i", 0.448, 0.7192, 0.3342], ["Rh", "1a", 0, 0, 0], ["F", "2i", 0.0358, 0.7134, 1.0029], ["F", "2i", 0.0955, 0.8914, 0.2676], ["F", "2i", 0.2419, 0.4608, 0.5518], ["F", "2i", 0.3336, 0.8421, 0.5375], ["F", "2i", 0.3767, 1.0098, 0.852], ["F", "2i", 0.4771, 0.4026, 0.8631]], "relaxed_in": "r²SCAN", "before_relaxation": {"source": "a guess, made by putting other elements into another crystal's structure, and relaxing or resizing it with learned potentials", "space_group": "P-1", "cell": {"a": 5.295, "b": 7.049, "c": 7.323, "alpha": 65.72, "beta": 71.02, "gamma": 71.33}, "sites": [["Ba", "2i", 0.2107, 0.302, 0.27], ["Cu", "2i", 0.4493, 0.7218, 0.3315], ["Rh", "1a", 0, 0, 0], ["F", "2i", 0.0342, 0.7173, 0.9964], ["F", "2i", 0.0984, 0.8818, 0.2667], ["F", "2i", 0.2359, 0.4427, 0.5654], ["F", "2i", 0.3322, 0.8445, 0.5321], ["F", "2i", 0.382, 0.9915, 0.8579], ["F", "2i", 0.4718, 0.4123, 0.8541]]}}, "notes_on_the_results": {"notes": ["Through its 12 F, Ba shares faces with 1 Ba and 2 Cu, edges with 4 Ba, 2 Cu and 1 Rh, and corners with 2 Ba, 2 Cu and 3 Rh. Through its 6 F, Cu shares faces with 2 Ba, edges with 2 Ba and 1 Cu, and corners with 2 Ba and 2 Rh. Through its 6 F, Rh shares edges with 2 Ba, and corners with 6 Ba and 4 Cu.", "The magnetic order is undecided, since the lowest states are too close to rank with confidence.", "A non-collinear magnetic order, of which none was calculated, is likely to be lower.", "Without a U, the gap in r²SCAN of a compound with moments on an open d shell can be several times too narrow."]}, "run_times": {"relaxation_and_ground_state": ["The learned potential PET-MAD, first guess at the structure, which DFT may not use (17 atoms): 11 s on 4 vCPUs (AMD EPYC).", "r²SCAN single point, 25 runs: from 12 s (17 atoms, 144 k-points, light settings) to 1.7 min (34 atoms, 240 k-points, spin-polarised) on 16 vCPUs (AMD EPYC), summing to 14 min.", "r²SCAN relaxation, 2 runs (17 atoms, spin-polarised): 36 s (175 k-points, 2 steps) and 41 s (80 k-points, 8 steps) on 16 vCPUs (AMD EPYC).", "r²SCAN single point with band energies, 3 runs (34 atoms, 240 k-points, spin-polarised): from 1.9 min (bands at 45 k-points) to 2.4 min (bands at 93 k-points) on 16 vCPUs (AMD EPYC), summing to 6.4 min.", "Together these used 5.7 vCPU-hours."]}}